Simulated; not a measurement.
{"formula": "SnB4O7", "space_group": "Pmn2_1", "property": "point defect", "of": {"defect": "interstitial B"}, "method": {"name": "HSE06 supercell at one k-point, with the atoms held where r²SCAN left them after a search in PBEsol, and corrected for its size", "program": "VASP 6.6.1, with our DFT code for the band gap and the permittivities, and pydefect 0.10.1 for the correction"}, "notes": ["Each charge's spin was chosen at a k-point that splits degenerate levels, and in PBEsol unless another came close there, so a higher one may be the true one. Only its likeliest places were calculated, so a lower one may have been missed. Only the nearest neighbours are listed, so longer bonds may be left out.", "The remaining notes are on the crystal's structure and ground state.", "The measured crystal that matches it was made under high pressure, and may be only metastable at normal pressure.", "The gap in r²SCAN is typically 20 to 30% too narrow, by our tests."], "caution": "Some of these results are doubtful; see the notes after them.", "values": {"host_band_gap_eV": 4.79, "stable_charges": [3, 2, 1, 0], "further_charges_may_be_stable": true, "transition_levels": [{"charges": "+3/+2", "above_valence_band_eV": 2.91, "below_conduction_band_eV": 1.89}, {"charges": "+2/+1", "above_valence_band_eV": 3.31, "below_conduction_band_eV": 1.49}, {"charges": "+1/0", "above_valence_band_eV": null, "below_conduction_band_eV": null}]}, "structure": {"cell": {"a": 10.872, "b": 4.451, "c": 4.237}, "sites": [["Sn", "2a", 0, 0.1705, 0], ["B", "4b", 0.1227, 0.6721, 0.445], ["B", "4b", 0.2489, 0.8238, 0.9143], ["O", "2a", 0, 0.768, 0.3361], ["O", "4b", 0.1382, 0.7273, 0.7744], ["O", "4b", 0.143, 0.3591, 0.3645], ["O", "4b", 0.2189, 0.8713, 0.2684]], "relaxed_in": "r²SCAN", "starting_structure": "a measured one from the Crystallography Open Database"}, "ground_state": {"method": "r²SCAN", "program": "our DFT code", "energy_above_hull_meV_per_atom": 0, "magnetic_order": "none"}, "notes_on_the_results": {"notes": ["Charges from +3 to +1 were calculated, in a supercell of 120 atoms whose images lie 9.6 Å apart. There, at one mean-value k-point, away from Γ, VASP relaxed about 21 defect structures with PBEsol, and then, with r²SCAN, the best at each charge that the defect held. A relaxation stops, often at its first step in the second functional, once it is predicted to gain under 4 meV more in the first or 8 meV in the second, and that gain is counted. One that runs out of steps may have up to 50 meV left. The size correction (after Kumagai and Oba) uses a static permittivity of 13 to 27 by axis.", "VASP then ran HSE06 on four of the defect's structures and on the perfect cell, with the atoms held. Those are the states that were stable in r²SCAN or might become so, and the hybrid hasn't tested any other charge. The valence-band top is the perfect cell's highest level, moved by r²SCAN's step from its k-point to the true top, and the gap of 4.8 eV is HSE06's by our DFT code. These values leave out spin–orbit coupling, which narrows the ground state's gap by 0.05 eV.", "As the Fermi level rises through the gap, the defect's charge goes from +3 to +2, then +1, then 0. (+3/+2) lies 2.91 eV above the valence-band top and 1.89 eV below the conduction-band bottom. (+2/+1) lies 3.31 eV above the valence-band top and 1.49 eV below the conduction-band bottom. (+1/0) isn't settled: at a charge of 0, its electron might trap itself in so polar a crystal, and no distortion that would trap it was calculated. It isn't known whether the defect can turn negative.", "At a charge of +3, it has 3 O at 1.46 Å, and one Sn atom has moved 0.9 Å away from it. At a charge of +2, with one unpaired electron and 72% of the atoms' spin on one Sn and one B, it has 3 O at 1.48 to 1.53 Å, and one Sn atom has moved 0.8 Å away from it. At a charge of +1, it has 3 O at 1.50 to 1.60 Å.", "HSE06 often makes so wide a gap too narrow, by a few tenths of an eV or, in the widest, by over 2 eV, so levels may lie further from one edge or both than is given, and one just inside the true gap may be missed.", "The search started with this B in the crystal's open spaces, in a bond, and sharing a site with an atom of each element, though the outermost charges may have begun only in the open spaces. Where that left a charge with several likely forms, r²SCAN relaxed each, and chose among them. At +1 the hybrid was also run on a form or spin that lay a little higher, and took the lower by its own energies. A lower form that none of the starts leads to isn't ruled out."], "on_the_method": {"known_error": "This sort of defect wasn't checked systematically, but donors' levels deeper than 0.1 eV were 0.3 eV from measured ones on average, and anion vacancies' 0.5 eV."}}, "run_times": {"this_property": ["Our DFT code, r²SCAN single point (24 atoms, 60 k-points): 15 s on 4 vCPUs (AMD EPYC).", "Our DFT code, HSE06 single point with band energies (24 atoms, 36 k-points, bands at 1 k-point): 51 s on 16 vCPUs (AMD EPYC).", "Our DFT code, r²SCAN single point with band energies (24 atoms, 147 k-points, bands at 4 k-points): 25 s on 4 vCPUs (AMD EPYC).", "Our DFT code, r²SCAN DFPT Γ-point phonons, permittivity and Born charges with their ground state (24 atoms, 60 k-points, further k-points of its own for the field's response): 56 s on 16 vCPUs (AMD EPYC).", "pydefect, finite-size charge corrections, 31 runs: 2 to 5 s each on 4 vCPUs (AMD EPYC), summing to 1.8 min.", "Its runs, timed or not, include those on the perfect crystal, and the semilocal search for the defect's structures."]}}